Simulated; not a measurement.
{"formula": "Sc2Zn5In", "space_group": "Amm2", "property": "surface energy and work function", "of": {"face": "(0 0 1)", "terminations": ["2 Zn, with Sc at 0.45 Å beneath it as cut", "2 Zn, with Sc at 0.55 Å beneath it as cut"]}, "method": {"name": "r²SCAN on a slab", "program": "dft", "known_error": "In our r²SCAN tests, work functions were 0.2 eV too low on average and up to 0.7 (37 faces of 16 crystals), and five elements' mean surface energies within 21% of measurement; compounds' are untested."}, "notes": ["The surface stress is rough: in our test on one face of a metal, it went from 0.8 to 1.9 N/m with the mesh and the thickness.", "The cut breaks 21.7 Zn–Zn (2.83 to 2.93 Å), 14.5 Sc–Zn (2.81 to 2.96 Å), 7.2 Sc–Sc (3.54 Å) and 7.2 Zn–In (2.95 Å) bonds per nm², for the two new faces together.", "The slab's two sides differ, so its energy and stress are their means, and any pair of numbers is in the order of the terminations.", "The slab is bare and stoichiometric. A learned potential (PET-OMat) chose its cut and starting positions, from which r²SCAN relaxed it, with its middle held. A reconstruction may have been missed, and no other thickness was tried."], "caution": "The crystal's structure or ground state is in some doubt; see the notes after the results.", "structure": {"cell": {"a": 4.395, "b": 6.294, "c": 9.963}, "sites": [["Sc", "2a", 0, 0, 0], ["Sc", "2b", 0.5, 0, 0.2789], ["Zn", "2a", 0, 0, 0.4665], ["Zn", "4d", 0, 0.2731, 0.2235], ["Zn", "4e", 0.5, 0.2101, 0.5453], ["In", "2b", 0.5, 0, 0.81]], "relaxed_in": "r²SCAN", "starting_structure": "a calculated one from the Open Quantum Materials Database", "slab": {"atoms": 24, "thickness_A": 14.9, "surface_cell": {"a": 4.4, "b": 6.29, "gamma": 90.0}}}, "values": {"mean_surface_energy_J_per_m2": 1.1, "work_function_eV": [4.27, 4.45], "mean_tensile_surface_stress_averaged_over_directions_N_per_m": 1.3, "outer_atoms_move_out_from_slab_middle_A": [{"Zn": -0.09}, {"Zn": -0.14}]}, "ground_state": {"method": "r²SCAN", "program": "dft", "energy_above_hull_meV_per_atom": 61, "magnetic_order": "none"}, "notes_on_the_results": {"notes": ["The remaining notes are on the crystal's structure and ground state.", "The crystal's relaxation moved far from the starting structure."]}, "run_times": {"this_property": ["The learned potential PET-OMat, first guess at the structure, which DFT may not use (8 atoms): 12 s on 4 vCPUs (AMD EPYC).", "The learned potential PET-OMat, screening and relaxations of candidate slabs, 3 runs (at most 112 atoms): from 20 s (1 face) to 2.2 min (12 faces) on 16 vCPUs (Intel Xeon), summing to 3.3 min.", "r²SCAN relaxation in a fixed cell, 3 runs (24 atoms, cell with vacuum): from 47 s (49 k-points, 5 steps) to 79 s (54 k-points, 4 steps) on 16 vCPUs (Intel Xeon), summing to 3.0 min.", "r²SCAN single point, 6 runs: from 26 s (24 atoms, 100 k-points, cell with vacuum) to 70 s (24 atoms, 117 k-points, cell with vacuum) on 16 vCPUs, summing to 4.2 min.", "Together these used 2.8 vCPU-hours.", "These runs were for 3 cuts of its faces together."]}}